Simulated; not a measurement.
{"property": "capture of carriers at a defect's level", "host": "β-Si₃N₄", "formula": "Si3N4", "space_group": "P6_3/m", "defect": "C on a site of N next to Ti on a site of Si", "symbol": "C_N–Ti_Si", "level": "(0/-1)", "lies_on": "site 2 of N's 2 kinds (3 Si at a mean 1.74 Å in the crystal)", "series": ["Capture at the levels of C_N–Ti_Si in β-Si₃N₄", "Capture at the (0/-1) level of C_N in β-Si₃N₄, alone and with a neighbouring defect", "Capture at the (0/-1) level of Ti_Si in β-Si₃N₄, alone and with a neighbouring defect"], "method": "Every value is calculated by DFT, and not measured, in our plane-wave PAW DFT code. Each is under its method's name: the screened hybrid HSE06; DD-r²SCAN, which is r²SCAN with a share of 1/ε∞ = 0.248 of unscreened exact exchange; the middle-range hybrid HISS; or plain r²SCAN, whose gap is too narrow. The cell has 168 sites, on r²SCAN's lattice, with one mean-value k-point and smooth cutoffs centred on 480 eV (HSE06 and HISS) and 510 eV (DD-r²SCAN and r²SCAN). Each charge's start came from a search of many sites, shapes and spins in r²SCAN and HSE06, on an earlier build. HSE06 relaxed those starts. To find two states that a downhill path joins, one charge's structure is then given the other charge and relaxed. Each method relaxed both states at those spins, and followed each along the line through the minima, with closed shells kept unpolarised. Lower electronic states were searched for at both minima's structures, and not at the other points. The points take a looser SCF tolerance than the default, which moved a test's energy by under 0.2 meV. Where the carrier leaves its orbital on the defect, the difference of the two curves is extended as a straight line. Levels have Kumagai and Oba's correction (Phys. Rev. B 89, 195205), and count from that method's own band edges. The ions beyond the cell are added, as a second vibration that a point charge displaces, to the relaxation energies, Huang–Rhys factors, light, barriers and cross-sections. Cross-sections follow Alkauskas, Yan and Van de Walle (Phys. Rev. B 90, 075202), on each method's anharmonic curves. All take HSE06's electron–phonon coupling with the bands within 26 meV of the edge, uncorrected for the cell's charge, and a point charge's Sommerfeld factor at HSE06's harmonic mean mass. That analysis is by our own code. There is no spin–orbit coupling, dispersion term, vibrational entropy or narrowing of the gap by vibrations.", "lab_check": {"result": "This kind missed most of the marks that were set before it was compared with measurements. Only its levels passed. The figures are HSE06's, mostly for Si, Ge and GaN, and no gate oxide or silicon nitride was checked.", "levels": "Passed in HSE06 and DD-r²SCAN, and missed in the other two. 55 of 57 were found, and missed by 0.13 eV on average (10% of the gap), and by up to 0.67. DD-r²SCAN's missed by 0.13, HISS's by 0.18 and r²SCAN's by 0.28. Differences within a host missed by 0.14 eV, which is 90% of their mean size, though those over 0.2 eV had the right sign in 93% of pairs. The only three in oxides (Ga₂O₃ and ZnO) were all about 0.4 eV too shallow (34 to 71% of their depth). HSE06's gaps of GaN and AlN are 8% too narrow, and the other hybrids' 5 to 16% too wide. Oxides' gaps may be further off.", "relaxation_energies": "Missed. 20 were too large by 0.17 eV on average (53% of the measured mean), as an offset and not a factor, and the other hybrids' were larger still. In GaN about 0.07 eV of that comes from how the measured ones are defined. Changes within a host were good to 28%, and those over 0.1 eV had the right sign in 96% of pairs. Ten phonon energies were 37% too low, largely as they leave out the ions beyond the cell.", "light": "Missed. All 16 energies were too low, by 0.45 eV on average (17%; DD-r²SCAN's missed by 12% and HISS's by 11%) and by up to 1.3 in ZnO, though changes over 0.2 eV within a host all had the right sign. Ten widths in GaN were within 11% on average, but their order was unreliable.", "cross_sections": "Missed badly. 30 of 44 got a value. The 16 that release under three times their relaxation energy were off by a median factor of 10, and by up to 10⁵. The other 14 were off by a median factor of about 6,000, and by up to 10¹⁰ or more, nearly all too low, as were all 7 at attractive centres.", "barriers": "Missed. The cross-sections' own had a value for only 11, which missed by 0.02 eV on average, or as much as their size. Of the 16 classical barriers on the curves, 8 were under 0.1 eV, and the rest were 0.12 to 2.3 eV. So a high barrier or a small cross-section here doesn't show that the real capture is slow."}, "known_error": "A random sample, of 69 levels of 25 defects, was repeated in HSE06 in a cell about twice as large, at one k-point. In gaps over 2 eV the levels moved by 0.3% of the gap on average, the relaxation energies by 1.5% of their mean and the barriers by 5% of theirs. In narrower gaps those were 1.3%, 7% and 27%, the last mostly in a few cases. Cross-sections typically moved under twofold, but at worst by over 10⁵ (in Ge). By the later, fuller set of those repeats, about one in nine distances between the minima, and one in seven Huang–Rhys factors, moved by 10% or more. Searching 26 crossings in all coordinates changed their barriers by about 20% of their mean, and lowered 5 by over 0.1 eV. In a small cell, VASP's HSE06 repeated 172 sums of the two relaxation energies to 0.3% of their mean in the wider gaps, and to 0.5% in the narrower. In one more it ended in another electronic state, and was 55% higher. A barrier that rests on an extended curve is rough. Searching 61 defects again, with three times the random moves, found a lower state at 7 of their 183 stable charges (4%).", "definitions": "Q is the mass-weighted distance along the straight line from the higher charge's minimum (x = 0) to the lower's (x = 1). A charge's relaxation energy is its energy at the other's structure above its own minimum. Its phonon energy is from the cell's curvature along Q about that minimum, and its Huang–Rhys factor counts the phonons in its relaxation. A barrier on the curves is the least classical energy at which the two states meet, with the carrier at its band's edge. Tunnelling or a crossing off the line can make a real activation energy far lower, and a repulsive centre's field adds to it. Marcus's is (released − λ)²/4λ, for the mean relaxation energy λ, where the two are within twofold. A capture is inverted if it releases more than the final charge's relaxation energy. Light's energies are vertical ones, between the level and that band's edge. They're given where they lie in the gap and both charges keep the carrier on the defect, and don't show that it glows. A width is at half height, for a Gaussian. It takes one vibration along the line for all those in the cell, and so is narrower than they would give wherever soft and stiff ones both take part. A cross-section is for direct capture by many phonons alone, into one final structure, and is the coefficient over √(3kT/m), with the density-of-states mass. It leaves out capture through excited or hydrogen-like states, other vibrations, Auger capture and light, so a real one can be far larger. The carrier is taken to be in its band, though many oxides trap holes by themselves. A host's atom between the sites, with an empty site beside it, has sometimes just swung aside by about 1 Å, with its bonds whole. A small v is a vacancy.", "notes_with_values_in_HSE06_unless_they_name_another_method": ["Some of these results are doubtful; see the notes after them."], "band_gap_eV": {"HSE06": 5.77, "DD-r²SCAN": 6.95, "HISS": 6.62, "r²SCAN": 4.99}, "level_above_valence_band_eV": {"HSE06": 1.61, "DD-r²SCAN": 2.22, "HISS": 2.16, "r²SCAN": 1.05}, "distance_between_the_minima_u½Å": {"HSE06": 1.24, "DD-r²SCAN": 1.23, "HISS": 1.24, "r²SCAN": 1.19}, "longest_move_of_an_atom_Å": {"HSE06": 0.15, "DD-r²SCAN": 0.14, "HISS": 0.15, "r²SCAN": 0.14}, "part_of_each_relaxation_energy_from_ions_beyond_the_cell_eV": 0.21, "states": [{"charge": 0, "net_spin_μB": 1, "structure_in_HSE06": "One C lies on a 3-fold site of N, with 2 Si at 1.81 Å and 1 Ti at 1.98 Å. One Ti lies on a 4-fold site of Si, with 4 N at 1.86 to 2.76 Å and 1 C at 1.98 Å. Those two atoms are 1.98 Å apart.", "relaxation_energy_eV": {"HSE06": 0.77, "DD-r²SCAN": 0.82, "HISS": 0.86, "r²SCAN": 0.67}, "phonon_energy_meV": {"HSE06": 54, "DD-r²SCAN": 56, "HISS": 57, "r²SCAN": 52}, "Huang_Rhys_factor": {"HSE06": 12.0, "DD-r²SCAN": 13.0, "HISS": 13.0, "r²SCAN": 10.0}}, {"charge": -1, "net_spin_μB": 0, "structure_in_HSE06": "One C lies on a 3-fold site of N, with 2 Si at 1.75 Å and 1 Ti at 1.85 Å. One Ti lies on a 4-fold site of Si, with 1 C at 1.85 Å and 3 N at 1.90 Å. Those two atoms are 1.85 Å apart.", "relaxation_energy_eV": {"HSE06": 0.82, "DD-r²SCAN": 0.85, "HISS": 0.88, "r²SCAN": 0.75}, "phonon_energy_meV": {"HSE06": 60, "DD-r²SCAN": 63, "HISS": 63, "r²SCAN": 59}, "Huang_Rhys_factor": {"HSE06": 12.0, "DD-r²SCAN": 12.0, "HISS": 12.0, "r²SCAN": 11.0}}], "electron_capture": {"reaction": "C_N–Ti_Si(0) + e⁻ → C_N–Ti_Si(-1)", "centre": "neutral", "energy_released_eV": {"HSE06": 4.16, "DD-r²SCAN": 4.73, "HISS": 4.47, "r²SCAN": 3.94}, "barrier_on_the_curves_eV": {"HSE06": "over 2.5", "DD-r²SCAN": "over 2.5", "HISS": "over 2.5", "r²SCAN": "over 2.5"}, "Marcus's_barrier_eV": {"HSE06": "over 2.5", "DD-r²SCAN": "over 2.5", "HISS": "over 2.5", "r²SCAN": "over 2.5"}, "emitted_light_eV": {"HSE06": 3.34, "DD-r²SCAN": 3.88, "HISS": 3.58, "r²SCAN": 3.19}, "its_width_at_0_K_eV": {"HSE06": 0.58, "DD-r²SCAN": 0.6, "HISS": 0.61, "r²SCAN": 0.57}, "absorbed_light_that_frees_the_carrier_eV": {"HSE06": 4.93, "DD-r²SCAN": 5.55, "HISS": 5.32, "r²SCAN": 4.61}, "doubts_on_the_cross_section": "In HSE06 the capture releases over three times its relaxation energy, where one vibration gives far too little, and other routes usually take over.", "direct_multiphonon_cross_section_at_300_K_cm²": {"HSE06": "under 1e-24", "DD-r²SCAN": "under 1e-24", "HISS": "under 1e-24", "r²SCAN": "under 1e-24"}, "in_HSE06": {"coupling_eV_per_u½Å": 0.016, "coupling_taken_at": "C_N–Ti_Si(-1)", "Sommerfeld_factor_at_300_K": 1.0}}, "hole_capture": {"reaction": "C_N–Ti_Si(-1) + h⁺ → C_N–Ti_Si(0)", "centre": "attractive", "energy_released_eV": {"HSE06": 1.61, "DD-r²SCAN": 2.22, "HISS": 2.16, "r²SCAN": 1.05}, "barrier_rests_on_an_extended_curve_in": "HSE06, DD-r²SCAN and r²SCAN", "barrier_on_the_curves_eV": {"r²SCAN": 0.07}, "Marcus's_barrier_eV": {"HSE06": 0.21, "DD-r²SCAN": 0.57, "HISS": 0.48, "r²SCAN": 0.04}, "emitted_light_eV": {"HSE06": 0.83, "DD-r²SCAN": 1.4, "HISS": 1.3, "r²SCAN": 0.38}, "its_width_at_0_K_eV": {"HSE06": 0.57, "DD-r²SCAN": 0.59, "HISS": 0.61}, "absorbed_light_that_frees_the_carrier_eV": {"HSE06": 2.43, "DD-r²SCAN": 3.07, "HISS": 3.04, "r²SCAN": 1.8}, "doubts_on_the_cross_section": "An attractive centre often captures much faster through its hydrogen-like states. A value over 4.2e-14 cm² passes what s-wave scattering allows at 300 K, so it only shows that the capture is very fast.", "direct_multiphonon_cross_section_at_300_K_cm²": {"HSE06": 2.9e-15, "DD-r²SCAN": 1.6e-17, "HISS": 6.8e-17, "r²SCAN": 5.2e-14}, "its_range_among_the_hybrids_in_decades": 2.3, "in_HSE06": {"coupling_eV_per_u½Å": 0.046, "coupling_taken_at": "C_N–Ti_Si(0)", "Sommerfeld_factor_at_300_K": 21.0, "coefficient_at_300_K_cm³_per_s": 3.4e-08, "cross_section_cm²": {"150 K": 4.5e-15, "450 K": 2.9e-15}, "its_activation_energy_near_300_K_eV": -0.01}}, "agreement_between_methods": {"the_level_lies": {"in the gap's lower half": "HSE06, DD-r²SCAN, HISS and r²SCAN"}, "the_lower_barrier_on_the_curves_is": {"the hole's": "HSE06, DD-r²SCAN, HISS and r²SCAN"}, "the_electron's_capture_is": {"inverted": "HSE06, DD-r²SCAN, HISS and r²SCAN"}, "the_hole's_capture_is": {"inverted": "HSE06, DD-r²SCAN, HISS and r²SCAN"}, "range_of_λ_among_the_hybrids_as_percent_of_its_mean": 9}, "atoms_in_HSE06": {"orbital_that_takes_the_carrier": "By Löwdin's projections at x = 0.5 and one k-point, which can make like atoms differ, it has 58% on C1 (mostly p) and 17% on Ti1 (mostly d), and 1% on the half of the atoms that is furthest from the defect.", "bonds_and_near_distances_that_change_most_Å_from_0_to_-1": ["N4–Ti1 2.761 → 2.969", "C1–Ti1 1.983 → 1.847", "Si2–C1 1.806 → 1.754", "Si1–C1 1.806 → 1.754", "N1–Ti1 1.858 → 1.904", "N2–Ti1 1.875 → 1.904"], "columns": "atom | place at x = 0, in Å from the defect's middle | move to x = 1, in Å | moments at x = 0 and 1, in μB | Bader charges likewise", "nearest_atoms": ["C1 | -0.12 0.98 0.00 | 0.00 0.00 0.00 | 0.57 0.00 | -1.99 -2.42", "Ti1 | 0.12 -0.98 0.00 | 0.03 0.14 0.00 | 0.08 0.00 | 2.10 2.02", "Si1 | -0.13 1.96 -1.52 | 0.01 -0.03 0.04 | 0.06 0.00 | 3.13 3.13", "Si2 | -0.14 1.96 1.52 | 0.01 -0.03 -0.04 | 0.06 0.00 | 3.13 3.13", "N1 | -1.67 -1.48 0.00 | 0.03 0.00 0.00 | 0.01 0.00 | -2.14 -2.19", "N2 | 1.00 -1.25 -1.63 | -0.01 -0.02 -0.02 | 0.02 0.00 | -2.15 -2.20", "N3 | 1.00 -1.25 1.63 | -0.01 -0.02 0.02 | 0.02 0.00 | -2.15 -2.20", "N4 | -0.10 -3.74 0.00 | -0.02 -0.06 0.00 | 0.00 0.00 | -2.38 -2.40"]}, "curves_in_HSE06": {"columns": "x | Q in u½Å | the cell's energy in eV above its own minimum, of C_N–Ti_Si(0) | of C_N–Ti_Si(-1). Brackets mark a point that the curve leaves out, as one charge's electrons are changing their state there or before it, and a dash one that wasn't obtained.", "points": ["-2.37 | -2.95 | 2.595 | 5.725", "-1.71 | -2.12 | 1.387 | 3.875", "-1.09 | -1.35 | 0.585 | 2.423", "-0.51 | -0.63 | 0.131 | 1.324", "0.00 | 0.00 | 0.000 | 0.611", "0.25 | 0.31 | 0.034 | 0.352", "0.50 | 0.62 | 0.138 | 0.160", "0.75 | 0.93 | 0.315 | 0.041", "1.00 | 1.24 | 0.569 | 0.000", "1.47 | 1.82 | 1.237 | 0.151", "1.92 | 2.38 | (1.986) | 0.616", "2.37 | 2.94 | – | 1.416", "2.82 | 3.50 | – | 2.618"]}, "host_crystal": {"primitive_cell_Å": ["0.0000 0.0000 -2.9061", "3.8027 -6.5865 0.0000", "-7.6055 0.0000 0.0000"], "supercell_matrix": [[0, 2, 1], [0, 1, -1], [-4, -1, 0]], "nearest_image_Å": 13.2, "means_over_directions_in_r²SCAN": {"optical_permittivity": 4.02, "static_permittivity": 7.75, "mean_longitudinal_optical_phonon_meV": 130}, "masses_of_one_band_and_valley_in_HSE06": {"electron": {"density_of_states": 0.71, "harmonic_mean": 0.47}, "hole": {"density_of_states": 1.0, "harmonic_mean": 0.96}}}, "notes_on_the_results": {"notes_with_values_in_HSE06_unless_they_name_another_method": ["In the search for starts this pair at 0 lay above its separated parts at every Fermi level, so there it isn't bound, and would last only while they can't move."]}, "run_times": ["HSE06 relaxation and search for lower electronic states in our DFT code, 3 runs (168 atoms): 19 to 22 s each on one H100.", "HSE06 in our DFT code: both charges' relaxations, the points of both curves, and the searches for lower electronic states (168 atoms): 140 s on one H100.", "HSE06 relaxation of the perfect supercell, and band edges in the primitive cell, in our DFT code (168 atoms): 27 s on one H200.", "HSE06 electron–phonon couplings with the band edges in our DFT code (168 atoms): 105 s on one H100.", "DD-r²SCAN in our DFT code: both charges' relaxations, the points of both curves, and the searches for lower electronic states (168 atoms): 151 s on one H100.", "DD-r²SCAN relaxation of the perfect supercell, and band edges in the primitive cell, in our DFT code (168 atoms): 17 s on one H200.", "HISS in our DFT code: both charges' relaxations, the points of both curves, and the searches for lower electronic states (168 atoms): 189 s on one H100.", "HISS relaxation of the perfect supercell, and band edges in the primitive cell, in our DFT code (168 atoms): 37 s on one H200.", "r²SCAN in our DFT code: both charges' relaxations, the points of both curves, and the searches for lower electronic states (168 atoms): 569 s on 32 vCPUs (AMD EPYC 9755).", "r²SCAN relaxation of the perfect supercell, and band edges in the primitive cell, in our DFT code (168 atoms): 12 s on 32 vCPUs (AMD EPYC)."]}